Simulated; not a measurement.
{"formula": "Zr4PdAg", "space_group": "P4/mmm", "property": "electric field gradients and quadrupole couplings", "method": {"name": "r²SCAN", "program": "our DFT code", "known_error": "In our tests on 74 crystals, 83 quadrupole couplings of various elements lay typically 10% from the measured ones, and within 25% four times in five, though small ones can be far off."}, "notes": ["The gradients are for atoms at rest. Vzz is the tensor's principal value of largest size. A coupling is the size of eQVzz/h, for the isotope's tabulated quadrupole moment Q (Stone, IAEA, INDC(NDS)-0833, 2021). A site's number counts its element's sites in the structure's order.", "The gradient at Pd is what is left of large parts that cancel. In our repeats of gradients over 0.3 × 10²¹ V/m² that passed our other checks, our DFT code's and VASP's sizes differed by over a quarter at 3 of 36 sites of Pd and 12 of 55 of Pt."], "caution": "Some of these results are doubtful; see the notes after them.", "values": {"sites": {"Zr1": {"Vzz_1e21_V_per_m2": 2.06, "asymmetry": 0.0, "isotope": "91Zr", "quadrupole_coupling_size_MHz": 8.75, "highest_NQR_line_MHz": 2.62}, "Zr2": {"Vzz_1e21_V_per_m2": 1.03, "asymmetry": 0.0, "isotope": "91Zr", "quadrupole_coupling_size_MHz": 4.39, "highest_NQR_line_MHz": 1.32}, "Pd": {"Vzz_1e21_V_per_m2": -6.94, "asymmetry": 0.0, "Vzz_axis": "along c", "isotope": "105Pd", "quadrupole_coupling_size_MHz": 111, "highest_NQR_line_MHz": 33.2}, "Ag": {"Vzz_1e21_V_per_m2": -6.56, "asymmetry": 0.0}}}, "structure": {"cell": {"a": 3.297, "c": 11.413}, "sites": [["Zr", "2g", 0, 0, 0.3321], ["Zr", "2h", 0.5, 0.5, 0.1512], ["Pd", "1a", 0, 0, 0], ["Ag", "1d", 0.5, 0.5, 0.5]], "relaxed_in": "r²SCAN", "starting_structure": "a calculated one from the Open Quantum Materials Database"}, "ground_state": {"method": "r²SCAN", "program": "our DFT code", "energy_above_hull_meV_per_atom": 0, "magnetic_order": "none"}, "notes_on_the_results": {"notes": ["By Löwdin's projections, Pd's d orbitals hold 9.26 electrons, and dxy + dx²−y² − (dxz + dyz)/2 − dz² is 0.00, with z along the axis of Vzz. These counts move charge from anions to cations, so they compare only between sites with like neighbours, and to about 0.03 electron. A positive imbalance makes Vzz more positive, but uneven p orbitals, which aren't counted, often outweigh it.", "At Zr1, Zr2 and Ag, a coarser mesh of k-points may change the gradient by up to a quarter, or by 0.04 × 10²¹ V/m² where it is small."]}, "run_times": {"this_property": ["Our DFT code, r²SCAN single point with electric field gradients (6 atoms, 3,240 k-points): 11 s on 16 vCPUs (AMD EPYC).", "Our DFT code, r²SCAN single point with electric field gradients (6 atoms, 1,536 k-points): 22 s on 4 vCPUs (AMD EPYC).", "Our DFT code, r²SCAN single point (6 atoms, 726 k-points): 16 s on 4 vCPUs (AMD EPYC).", "Together these used 5.5 vCPU-minutes."]}}